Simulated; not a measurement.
{"formula": "Ga7Se10", "space_group": "R32", "property": "self-trapping of a carrier as a small polaron", "of": {"carrier": "electron"}, "method": {"name": "r²SCAN+rVV10 supercell at one k-point, searched from several distortions in PBEsol, with the carrier's self-interaction avoided by taking its energy from an orbital of the distorted, neutral cell and its forces from a run with a twentieth of it, and corrected for the cell's size", "program": "VASP 6.6.1, with our DFT code for the permittivities, and pydefect 0.10.1 for the correction", "known_error": "In 34 cases in oxides and halides, of which only three were free holes, it agreed with measurement on whether a carrier traps itself."}, "notes": ["A starting distortion around a single atom was calculated for Ga, and for no other element.", "Only a few of the crystal's bonds and sites were distorted, so a trap elsewhere isn't ruled out.", "The remaining notes are on the crystal's structure and ground state.", "The gap in r²SCAN+rVV10 is typically 20 to 30% too narrow, by our tests."], "caution": "Some of these results are doubtful; see the notes after them.", "structure": {"cell": {"a": 13.298, "c": 16.694}, "sites": [["Ga", "6c", 0, 0, 0.0733], ["Ga", "18f", 0.0047, 0.4179, 0.7494], ["Ga", "18f", 0.0794, 0.1938, 0.2713], ["Se", "6c", 0, 0, 0.3306], ["Se", "9d", 0.5861, 0, 0], ["Se", "9e", 0.1749, 0, 0.5], ["Se", "18f", 0.0311, 0.465, 0.393], ["Se", "18f", 0.0557, 0.8648, 0.1311]], "relaxed_in": "r²SCAN+rVV10", "starting_structure": "a guess, made by putting other elements into another crystal's structure, and relaxing or resizing it with learned potentials"}, "values": {"trapping_energy_eV": 0.0}, "ground_state": {"method": "r²SCAN+rVV10", "program": "our DFT code", "energy_above_hull_meV_per_atom": 3, "magnetic_order": "none"}, "notes_on_the_results": {"notes": ["The supercell has 68 atoms, and its images lie 13.3 Å apart. In that cell, at one mean-value k-point, away from Γ, VASP relaxed three starting distortions with PBEsol, and then with r²SCAN+rVV10 the lowest that stayed localised and the likeliest that didn't. In r²SCAN+rVV10, at that k-point, the undistorted cell's lowest empty orbital is 53% on Ga and 47% on Se, counting only what lies within spheres about the atoms, which would miss much of it if it is s-like.", "No self-trapped electron was found. Held on and around one Ga (one with 4 Se neighbours), it costs 0.06 eV more than a free electron at the conduction-band bottom, and is on the verge of spreading out. So the trapping energy is given as 0, though that cost is within this method's error. A large polaron, wider than the cell, isn't ruled out."]}, "run_times": {"this_property": ["Our DFT code, r²SCAN single point (34 atoms, 3×3×3 k-mesh): 56 s on 4 vCPUs (AMD EPYC).", "Our DFT code, r²SCAN single point (34 atoms, 54 k-points): 32 s on 16 vCPUs (AMD EPYC).", "Our DFT code, r²SCAN single point with band energies, 2 runs (34 atoms, 3×3×3 k-mesh): 30 s (bands at 11 k-points) and 41 s (bands at 25 k-points) on 16 vCPUs (AMD EPYC).", "Our DFT code, r²SCAN DFPT Γ-point phonons, permittivity and Born charges with their ground state (34 atoms, 3×3×3 k-mesh, further k-points of its own for the field's response): 6.1 min on 16 vCPUs (AMD EPYC).", "pydefect, finite-size charge corrections, 4 runs: 2 s each on 4 vCPUs (Intel Xeon), summing to 8 s."]}}